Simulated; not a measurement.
{"formula": "BaCuSiTe3", "space_group": "Pc", "property": "effective masses", "method": {"name": "r²SCAN+rVV10 without spin–orbit coupling or phonons, as the bare bands' conductivity masses, averaged over each edge's carriers at 300 K", "program": "The DFT code and BoltzTraP2 26.3.1", "known_error": "In our tests against HSE06 with spin–orbit coupling, r²SCAN's mean masses were 8% off for the electrons of 12 semiconductors and 13% off for the holes of nine, which were mostly too light."}, "notes": ["A carrier's mass is the harmonic mean over directions.", "The distance to the next band is the least at one k-point, among the states within 0.1 eV of the edge.", "Spin–orbit coupling on its heavy atoms can change the masses markedly.", "Coordinates of k are in the reciprocal axes of the conventional cell.", "The remaining notes are on the crystal's structure and ground state.", "r²SCAN+rVV10 puts Cu's and Ag's filled d levels too high, so such a compound's gap is typically 0.6 to 1.1 eV too narrow, and can close.", "With spin–orbit coupling a gap in r²SCAN+rVV10 is usually too narrow, so it needn't be nearer the real one than the gap without."], "caution": "The crystal's structure or ground state is in some doubt; see the notes after the results.", "structure": {"cell": {"a": 7.531, "b": 8.872, "c": 13.092, "beta": 121.74}, "sites": [["Ba", "2a", 0, 0.1275, 0], ["Ba", "2a", 0.3449, 0.3543, 0.4886], ["Cu", "2a", 0.6324, 0.4996, 0.8875], ["Cu", "2a", 0.8081, 0.1687, 0.6939], ["Si", "2a", 0.0887, 0.3537, 0.6963], ["Si", "2a", 0.341, 0.1674, 0.8032], ["Te", "2a", 0.1006, 0.0373, 0.2947], ["Te", "2a", 0.2947, 0.4246, 0.1929], ["Te", "2a", 0.4977, 0.0433, 0.6936], ["Te", "2a", 0.5876, 0.2866, 0.0041], ["Te", "2a", 0.819, 0.2508, 0.4914], ["Te", "2a", 0.8883, 0.4361, 0.7949]], "relaxed_in": "r²SCAN+rVV10", "starting_structure": "a calculated one from the Open Quantum Materials Database"}, "values": {"electron_mass_mₑ": 0.99, "electron_masses_by_direction_mₑ": {"at 20° from a": 0.44, "at 20° from the normal to the ab plane": 1.7, "along b": 5.8}, "electron_density_of_states_mass_mₑ": 2.4, "effective_density_of_conduction_states_at_300_K_per_cm3": 9.1e+19, "conduction_bottom_at": "zone-boundary point k = (0.5, 0.5, 0)", "distance_to_the_next_conduction_band_eV": 0.03, "hole_mass_mₑ": 1.3, "hole_masses_by_direction_mₑ": {"along a": 0.63, "along b": 2.1, "normal to the ab plane": 4.5}, "hole_density_of_states_mass_mₑ": 1.6, "effective_density_of_valence_states_at_300_K_per_cm3": 5e+19, "valence_top_at": "Γ", "distance_to_the_next_valence_band_eV": 0.0}, "ground_state": {"method": "r²SCAN+rVV10", "program": "dft", "energy_above_hull_meV_per_atom": 14, "magnetic_order": "none"}, "notes_on_the_results": {"notes": ["The remaining notes are on the crystal's structure and ground state.", "The ground state's band edges weren't searched for again with spin–orbit coupling, so its gap with that may be too wide."]}, "run_times": {"this_property": ["r²SCAN+rVV10 single point with band energies, 6 runs (24 atoms, 12 k-points): from 24 s (bands at 26 k-points) to 3.9 min (bands at 320 k-points) on 16 vCPUs (AMD EPYC), summing to 16 min.", "r²SCAN+rVV10 single point with band energies (24 atoms, 12 k-points, bands at 1 k-point): 31 s on 4 vCPUs (AMD EPYC).", "BoltzTraP2, band interpolation and Boltzmann transport (24 atoms, 9 bands, 699 irreducible k-points): 11 s on 4 vCPUs (Intel Xeon).", "Together these used 4.4 vCPU-hours."]}}